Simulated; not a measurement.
{"property": "core-level binding energies and their shifts (XPS)", "surface": "bare β-Si₃N₄(0001)", "species": "SiF4 (silicon tetrafluoride), adsorbed whole. Its Si is bonded to 1 N of the surface; 2 of its F are each bonded to 1 Si of the surface.", "structure_from": "r²SCAN+rVV10 in our DFT code relaxed it, after a search with a learned potential. It's the lowest structure found in which the adsorbate stays whole, but the search also met a lower product of a reaction. In that functional it lies at -0.96 eV from the clean slab and the free adsorbate.", "series": ["Core levels after adsorption of the compounds SiX4 on bare β-Si₃N₄(0001), changing the ligands", "Core levels after adsorption of SiF4 on β-Si₃N₄(0001), changing how the surface is ended"], "slab": "The slab was cut from the bulk crystal, with five atomic planes. Its lowest layers are held at the bulk's places, and their cut bonds are capped with H. Its top was annealed with the learned potential PET-MAD-S 1.6, and r²SCAN+rVV10 then chose among several forms. Here its cell has 46 Si, 60 N, 18 H and 4 F in all, on 1.50 nm², which makes 0.67 of the added species per nm². This is the cleaved face, whose threefold Si and twofold N atoms have states in the gap. The crystal's own narrow channels run straight through the slab, to its held back. The clean face is metastable, as a rearranged form of a slab of 123 atoms lies about 1.5 eV lower in r²SCAN+rVV10.", "definition": "A binding energy is the energy that takes one electron out of that atom's core shell, with the other electrons relaxed and the nuclei held, as in the main line of an X-ray photoelectron spectrum (XPS). It counts from the clean face's vacuum level, with the substrate's own lines held where they are on the clean face, as spectra are aligned in practice. A measured spectrum counts from the sample's Fermi level, and so lies several eV lower, so it's the distances between the lines here, the substrate's included, that compare with one. A shift is this line less the other, so that a positive one is a higher binding energy. Its initial-state part is the change in the depth of the shell's Kohn–Sham level without a hole, and its final-state part is the rest, which is negative where the hole is better screened. Satellites, multiplets and vibrations are left out.", "method": "Plane-wave PAW DFT in VASP 6.6.1, in r²SCAN, HSE06 and PBEsol, all on that one structure, with a cutoff of 450 eV, real-space projectors, Gaussian smearing of 0.05 eV, the Γ point, and the Coulomb kernel cut off across the vacuum. The PAW files are Si_GW, N_GW, H and F. Each energy is the difference of two self-consistent total energies, with and without the hole (ΔSCF). The hole is spherical and has no spin, and the rest of the core is frozen. The runs have no spin. The electron leaves the slab. Our own classical correction turns the thin slab, with a hole in every cell, into a thick solid with one hole. It treats the hole as a charge in a layered dielectric (after Komsa and Pasquarello, Phys. Rev. Lett. 110, 095505, 2013), whose permittivity is the slab's own answer to a field in r²SCAN. With a hole the bands' fillings are held, with few or no empty bands, so VASP's warnings of too few bands and of their order are expected. The energy is minimised until a step gains under 3 meV, or for at most 16 steps (twice, if those still gain over 30), in PBEsol from the ground state's orbitals, and then in each other functional from the last one's. That aims at the state which grows out of the ground state, though where the hole pulls an empty level down, electrons can drift into it. Charges are Bader's, from critic2, and count the hole's own. They're only a rough guide to a shift, since a hole makes its atom's basin swell, and the border between two atoms of one element moves easily. So a species' gain of Bader electrons overstates what the hole draws from the slab, most of all where its atom is bonded to the surface. A bond here is a distance within about 0.4 Å of the sum of two covalent radii.", "scale": "The calculation gives only differences, so each functional is made to match one measured line of each element, which no shift depends on: Si 2p3/2 at 107.1 eV in SiH4 gas (our estimate from the 107.3 eV that Ozaki et al., 2016 give for Si 2p, which we take for the doublet's centre); F 1s at 694.31 eV in HF gas (as given by Beach, 1985); N 1s at 405.52 eV in NH3 gas (as given by Jana and Herbert, 2023).", "known_errors": "Our lab check was on OH, water and small molecules on oxides, half of them on TiO₂. r²SCAN missed 14 measured shifts between two lines of one element in one sample by 0.30 eV on average, or 11% of their mean size (HSE06 by 0.31 eV and PBEsol by 0.29 eV), and by 1.1 at most, and had the right sign in 14 of the 14 of 0.2 eV or more. It missed 4 distances between lines of unlike elements by 0.34 eV on average, or 0.16% (HSE06 by 0.26 eV and PBEsol by 0.53 eV), and by 0.5 at most. That met our own marks. It had no case like this one, with such a species on this sort of substrate, so these values' errors may be larger. On the molecules by which we chose the PAW files, r²SCAN's shifts differed on average from those of all-electron PySCF, whose whole core relaxes, by 0.18 eV for Si (7%; 6 molecules; 0.11 eV in the final-state part alone), 0.03 eV for F (3%; 8 molecules; 0.01 eV in the final-state part alone) and 0.04 eV for N (1%; 8 molecules; 0.02 eV in the final-state part alone). In tests on a few insulators and semiconductors, a line moved by 0.03 eV on average and 0.16 at most with the holes twice as far apart, at the same coverage (21 holes, in PBEsol); by 0.03 eV on average and 0.10 at most with a thicker slab (9 holes, in PBEsol); by 0.01 eV on average and 0.08 at most with a finer k-mesh (15 holes, in PBEsol); by 0.03 eV on average and 0.13 at most with a cutoff of 600 eV and exact projectors (9 holes, in r²SCAN). Between our thin slabs of one compound, the distance of the substrate's own lines from each other varies by up to about 0.4 eV (0.7 in SrTiO₃). No shift of a surface species from a free molecule was checked against measurements, and such a one also has the error of the face's vacuum level. The lines are for this coverage, and include the field of the species in the other cells. In three PBEsol tests outside metals, a quarter of the coverage moved a line by 0.14 to 0.37 eV, or 14 to 27% of the species' change to the vacuum level. A line also depends on its structure: bonds 0.02 Å shorter moved one molecule's Hf 4f by 0.22 eV.", "doubts_on_the_structure": ["It counts as whole, but has 1 Si–F bond stretched by over 18%, and so has gone part of the way to a reaction."], "substrate": {"about": "Its own lines are of a hole on one atom near the clean slab's middle, which is only 3 Å under its outermost atoms, moved by their initial-state shifts to the mean of that element's atoms there.", "binding_energy_eV": {"Si 2p3/2": {"r²SCAN": 106.81, "HSE06": 106.81, "PBEsol": 106.73}, "N 1s": {"r²SCAN": 402.64, "HSE06": 402.66, "PBEsol": 402.81}}, "standard_deviation_of_those_atoms'_levels_in_r²SCAN_eV": {"Si": 0.15, "N": 0.25}, "electronic_permittivity_in_the_slab's_middle_in_r²SCAN": 4.3, "change_of_the_vacuum_level_from_the_clean_face's_in_r²SCAN_eV": 0.02}, "lines": [{"line": "Si 2p3/2", "atom": "Si1", "which_is": "Si in SiF4, bonded to 4 F, and to N of the surface", "atoms_like_it_with_itself": 1, "bond_lengths_ang": {"F": [1.56, 1.56, 1.79, 1.87], "surface N": [1.82]}, "height_over_the_clean_face's_outermost_heavy_atom_ang": 1.7, "binding_energy_eV": {"r²SCAN": 110.87, "HSE06": 111.02, "PBEsol": 110.48}, "shifts": [{"from": "the substrate's own line", "eV": {"r²SCAN": 4.06, "HSE06": 4.21, "PBEsol": 3.75}, "initial-state_part_in_r²SCAN_eV": 3.27, "final-state_part_in_r²SCAN_eV": 0.79}, {"from": "free SiF4's Si bonded to 4 F", "eV": {"r²SCAN": -1.0, "HSE06": -0.95, "PBEsol": -1.11}, "initial-state_part_in_r²SCAN_eV": 1.39, "final-state_part_in_r²SCAN_eV": -2.39}], "in_r²SCAN": {"bader_charge_without_and_with_the_hole_e": [3.22, 3.25], "species'_gain_of_bader_electrons_with_the_hole": 0.55, "correction_for_the_hole's_images_already_included_eV": 2.08}}, {"line": "F 1s", "atom": "F2", "which_is": "F in SiF4, bonded to Si, and to Si of the surface", "atoms_like_it_with_itself": 2, "bond_lengths_ang": {"Si": [1.87], "surface Si": [1.73]}, "height_over_the_clean_face's_outermost_heavy_atom_ang": 1.2, "binding_energy_eV": {"r²SCAN": 693.57, "HSE06": 693.49, "PBEsol": 693.44}, "shifts": [{"from": "free SiF4's F bonded to Si", "eV": {"r²SCAN": -1.0, "HSE06": -1.07, "PBEsol": -1.09}, "initial-state_part_in_r²SCAN_eV": 1.52, "final-state_part_in_r²SCAN_eV": -2.52}], "in_r²SCAN": {"bader_charge_without_and_with_the_hole_e": [-0.87, -0.09], "species'_gain_of_bader_electrons_with_the_hole": 0.21, "range_of_the_like_atoms'_initial-state_shifts_from_this_one_eV": [0.0, 0.27], "correction_for_the_hole's_images_already_included_eV": 2.01}}, {"line": "F 1s", "atom": "F3", "which_is": "F in SiF4, bonded to Si", "atoms_like_it_with_itself": 1, "bond_lengths_ang": {"Si": [1.56]}, "height_over_the_clean_face's_outermost_heavy_atom_ang": 2.6, "binding_energy_eV": {"r²SCAN": 692.99, "HSE06": 692.95, "PBEsol": 692.91}, "shifts": [{"from": "free SiF4's F bonded to Si", "eV": {"r²SCAN": -1.58, "HSE06": -1.6, "PBEsol": -1.61}, "initial-state_part_in_r²SCAN_eV": -0.07, "final-state_part_in_r²SCAN_eV": -1.51}], "in_r²SCAN": {"bader_charge_without_and_with_the_hole_e": [-0.81, 0.01], "species'_gain_of_bader_electrons_with_the_hole": 0.22, "correction_for_the_hole's_images_already_included_eV": 2.27}}, {"line": "F 1s", "atom": "F4", "which_is": "F in SiF4, bonded to Si", "atoms_like_it_with_itself": 1, "bond_lengths_ang": {"Si": [1.56]}, "height_over_the_clean_face's_outermost_heavy_atom_ang": 2.6, "binding_energy_eV": {"r²SCAN": 693.37, "HSE06": 693.32, "PBEsol": 693.26}, "shifts": [{"from": "free SiF4's F bonded to Si", "eV": {"r²SCAN": -1.2, "HSE06": -1.23, "PBEsol": -1.26}, "initial-state_part_in_r²SCAN_eV": 0.3, "final-state_part_in_r²SCAN_eV": -1.5}], "in_r²SCAN": {"bader_charge_without_and_with_the_hole_e": [-0.82, 0.01], "species'_gain_of_bader_electrons_with_the_hole": 0.18, "correction_for_the_hole's_images_already_included_eV": 2.27}}, {"line": "Si 2p3/2", "atom": "Si5", "which_is": "surface Si bonded to 3 N, and to F of the species", "atoms_like_it_with_itself": 2, "bond_lengths_ang": {"N": [1.6, 1.7, 1.85], "species F": [1.77]}, "height_over_the_clean_face's_outermost_heavy_atom_ang": -0.4, "binding_energy_eV": {"r²SCAN": 107.73, "HSE06": 107.8, "PBEsol": 107.58}, "shifts": [{"from": "the substrate's own line", "eV": {"r²SCAN": 0.92, "HSE06": 0.99, "PBEsol": 0.86}, "initial-state_part_in_r²SCAN_eV": 0.74, "final-state_part_in_r²SCAN_eV": 0.18}], "in_r²SCAN": {"bader_charge_without_and_with_the_hole_e": [3.05, 2.98], "range_of_the_like_atoms'_initial-state_shifts_from_this_one_eV": [0.0, 0.27], "correction_for_the_hole's_images_already_included_eV": 1.84}}, {"line": "N 1s", "atom": "N6", "which_is": "surface N bonded to 3 Si, and to Si of the species", "atoms_like_it_with_itself": 1, "bond_lengths_ang": {"Si": [1.78, 1.85, 1.92], "species Si": [1.82]}, "height_over_the_clean_face's_outermost_heavy_atom_ang": 0.0, "binding_energy_eV": {"r²SCAN": 404.81, "HSE06": 404.92, "PBEsol": 404.87}, "shifts": [{"from": "the substrate's own line", "eV": {"r²SCAN": 2.18, "HSE06": 2.26, "PBEsol": 2.06}, "initial-state_part_in_r²SCAN_eV": 2.11, "final-state_part_in_r²SCAN_eV": 0.07}], "in_r²SCAN": {"bader_charge_without_and_with_the_hole_e": [-2.33, -1.78], "correction_for_the_hole's_images_already_included_eV": 1.89}}], "agreement_of_the_functionals": {"shifts_whose_sign_they_agree_on": 7, "shifts_whose_sign_they_disagree_on": 0, "their_mean_span": "0.16 eV, or 9% of the shifts' mean size"}, "clean_face's_top_atoms'_binding_energies_in_r²SCAN_eV": ["N bonded to 3 Si, 0.0 Å deep: 404.16", "Si bonded to 3 N, 0.5 Å deep: 107.24", "N bonded to 2 Si, 0.2 Å deep: 401.74", "Si bonded to 4 N, 1.6 Å deep: 106.64", "N bonded to 3 Si, 1.7 Å deep: 402.12", "N bonded to 3 Si, 1.7 Å deep: 402.98"], "structure": {"about": "In Å, with z along the outward normal. The atoms with lines are numbered, and the rest of the species and the slab's nearest atoms follow.", "cell_ang": [[13.158, 0.0, 0.0], [-6.579, 11.395, 0.0], [0.0, 0.0, 20.0]], "atoms": ["Si1 0.00 0.00 0.00", "F2 0.45 -1.76 -0.45", "F3 -1.14 -0.50 0.94", "F4 1.14 0.48 0.95", "Si5 -0.21 1.82 -2.03", "N6 0.71 0.26 -1.66", "F -0.92 1.46 -0.46", "N 0.72 3.12 -1.91", "N -1.22 1.60 -3.38", "Si -0.06 -1.45 -2.08", "Si 2.42 0.23 -2.16", "N -1.64 -1.19 -1.92", "Si -0.27 1.65 -4.84", "Si 1.25 3.85 -3.30", "N 3.16 -1.16 -1.91", "N 2.87 1.28 -3.39", "N 0.61 -2.17 -3.42", "Si -2.95 1.83 -3.31", "N -3.38 2.64 -1.90", "N 0.76 0.24 -4.78", "N 0.76 -4.53 -1.90", "N 0.73 3.06 -4.82"]}, "run_times": ["the ground state of a slab in VASP, in PBEsol and then r²SCAN and then HSE06, with its answer to a field (128 atoms): 1,880 s on 16 vCPUs (AMD EPYC).", "a core hole of a slab in VASP, in PBEsol and then r²SCAN and then HSE06, 6 runs (128 atoms): 692 to 1,090 s each on 16 vCPUs (AMD EPYC, Intel Xeon)."]}